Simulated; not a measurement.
{"formula": "TiCo3", "space_group": "Pm-3m", "property": "surface energy and work function", "of": {"face": "(1 1 0)", "termination": "half a plane of Co, with TiCo at 1.27 Å beneath it as cut"}, "method": {"name": "r²SCAN on a slab", "program": "dft", "known_error": "In our r²SCAN tests on four faces of Fe and Ni, work functions were 0.25 to 1.0 eV too low, and Fe's mean surface energy matched measurement; other magnets' are untested."}, "notes": ["The slab was started in the crystal's magnetic order, and no other was tried at the face.", "The surface stress is rough: in our test on one face of a metal, it went from 0.8 to 1.9 N/m with the mesh and the thickness.", "The moments are sizes, for each element's outermost atoms, however deep those lie. Each is within a sphere whose radius is about 0.4 of its atom's shortest bond, so a change in that bond at the face changes the value by that alone.", "The cut leaves half of one plane on each side, and a face that ends in a whole plane can have very different values.", "The cut breaks 33.0 Co–Co (2.54 Å) and 33.0 Ti–Co (2.54 Å) bonds per nm², for the two new faces together.", "The slab is bare and stoichiometric. A learned potential (PET-OMat) chose its cut and starting positions, from which r²SCAN relaxed it. A reconstruction may have been missed, and no other thickness was tried.", "The remaining notes are on the crystal's structure and ground state.", "r²SCAN puts the magnetic metals Cr, Fe and Co too low in energy beside many of their compounds, so one that has been made can seem unstable, most of all where that element is among its competing phases.", "r²SCAN can give a metal moments that are too large, or that the real one lacks, and can choose the wrong order."], "caution": "The crystal's structure or ground state is in some doubt; see the notes after the results.", "values": {"surface_energy_J_per_m2": 2.73, "work_function_eV": 4.44, "tensile_surface_stress_averaged_over_directions_N_per_m": 1.1, "outer_atoms_move_out_from_slab_middle_A": {"Co": -0.27}, "moment_within_spheres_of_topmost_atoms_μB": {"Co": 1.82, "Ti": 0.75}, "their_moment_within_spheres_in_the_crystal_μB": {"Co": 1.33, "Ti": 0.64}}, "structure": {"cell": {"a": 3.587}, "sites": [["Ti", "1a", 0, 0, 0], ["Co", "3c", 0, 0.5, 0.5]], "relaxed_in": "r²SCAN", "starting_structure": "a measured one from the Crystallography Open Database", "slab": {"atoms": 40, "thickness_A": 12.7, "surface_cell": {"a": 5.07, "b": 7.17, "gamma": 90.0}}}, "ground_state": {"method": "r²SCAN", "program": "dft", "energy_above_hull_meV_per_atom": 44, "magnetic_order": "ferrimagnetic"}, "notes_on_the_results": {"notes": ["Another cut of this face gives 2.69 J/m², as the mean of its two sides.", "The remaining notes are on the crystal's structure and ground state.", "Learned potentials relaxed some other structures of this formula and put them higher, and DFT didn't calculate them, so one may still be lower."]}, "run_times": {"this_property": ["The learned potential PET-OMat, first guess at the structure, which DFT may not use (4 atoms): 16 s on 4 vCPUs (Intel Xeon).", "The learned potential PET-OMat, screening and relaxations of candidate slabs, 3 runs (at most 96 atoms): from 22 s (1 face) to 78 s (8 faces) on 16 vCPUs (Intel Xeon), summing to 2.1 min.", "r²SCAN relaxation in a fixed cell, 4 runs (spin-polarised, cell with vacuum): from 77 s (12 atoms, 121 k-points, 4 steps) to 22 min (40 atoms, 48 k-points, 6 steps) on 16 vCPUs (AMD EPYC), summing to 32 min.", "r²SCAN single point, 5 runs (spin-polarised): from 49 s (20 atoms, 121 k-points, cell with vacuum) to 12 min (40 atoms, 88 k-points, cell with vacuum) on 16 vCPUs (AMD EPYC), summing to 22 min.", "r²SCAN single point, 3 runs (4 atoms, spin-polarised): from 68 s (4,864 k-points) to 2.7 min (3,872 k-points) on 4 vCPUs (AMD EPYC), summing to 6.1 min.", "Together these used 15 vCPU-hours.", "These runs were for 4 cuts of its faces together."]}}